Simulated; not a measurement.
{"formula": "Li3CeZr2S6", "space_group": "C2/m", "property": "altermagnetism and spin splitting", "method": {"name": "r²SCAN", "program": "dft", "known_error": "Its classing of a given order agreed with a second analysis for all 137 antiferromagnets in our tests, so it is as sure as the calculated order and structure."}, "notes": ["These values belong to the calculated collinear order, which may well not be the real one, and another order would have others.", "The remaining notes are on the crystal's structure and ground state.", "r²SCAN leaves the 4f electron of trivalent Ce at the Fermi level, which can make an insulator a metal. A partly filled 4f shell has several states in r²SCAN, and a calculation can end in one that is up to 0.1 eV per atom above the lowest.", "r²SCAN can give a metal moments that are too large, or that the real one lacks, and can choose the wrong order."], "caution": "The crystal's structure or ground state is in some doubt; see the notes after the results.", "structure": {"cell": {"a": 6.52, "b": 11.311, "c": 6.601, "beta": 109.31}, "sites": [["Li", "2a", 0, 0, 0], ["Li", "4g", 0, 0.3323, 0], ["Ce", "2d", 0, 0.5, 0.5], ["Zr", "4h", 0, 0.1655, 0.5], ["S", "4i", 0.2307, 0, 0.7551], ["S", "8j", 0.2391, 0.1778, 0.2498]], "relaxed_in": "r²SCAN", "starting_structure": "a calculated one from the Alexandria database"}, "values": {"is_altermagnet": false, "largest_spin_moment_within_a_sphere_μB": 0.94}, "ground_state": {"method": "r²SCAN", "program": "dft", "energy_above_hull_meV_per_atom": 66, "magnetic_order": "antiferromagnetic", "kind_of_order_is_decided_in_this_method": false}, "notes_on_the_results": {"notes": ["In the calculated order, spins are parallel out to 6.53 Å, and opposed in all of the Ce–Ce pairs at 6.60 Å and in all at 7.59 Å. The real crystal's pattern can be another.", "It isn't an altermagnet, since a translation takes one spin's atoms to the other's, which makes the two spins' bands the same at every k-point. None of the orders that were searched is one.", "The remaining notes are on the crystal's structure and ground state.", "The magnetic order is undecided, since the lowest states are too close to rank with confidence."]}}